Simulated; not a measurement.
{"series": "Capture at the levels of Fe_Ga–Li_Ga in wurtzite GaN", "what_changes": "the charge", "about": "These values are gathered from the members' own records, and the series may have further members that aren't given here. A pair of members is compared in the methods that have both. The methods disagree on it if two put it in opposite orders, each by more than any stated margin, and it's otherwise too close to tell if one is within that margin. Signs are counted likewise. A percentage is null where the mean size is within the margin. Agreement between methods doesn't show that they're right.", "quantities": [{"quantity": "the level above the valence band, in eV", "methods_and_checks": ["DFT, in supercells of 120 to 224 sites, with the screened hybrid HSE06, r²SCAN with 1/ε∞ of exact exchange (DD-r²SCAN), the middle-range hybrid HISS and plain r²SCAN. Each has its own band edges and its own curves, along the line between the two charges' minima. A small v is a vacancy. HSE06's levels passed their lab check, missing 55 measured ones, mostly in Si, Ge and GaN, by 0.13 eV on average (10% of the gap), while HISS's and r²SCAN's failed it. HSE06's differences within a host missed by 0.14 eV, nearly their own mean size, its only three in oxides were about 0.4 eV too shallow, and no gate oxide or silicon nitride was checked."], "members": [{"member": "(+1/0)", "note": "Its own record has further notes. It's outside the gap in r²SCAN.", "HSE06": 0.16, "DD-r²SCAN": 0.42, "HISS": 0.47, "r²SCAN": -0.12}, {"member": "(0/-1)", "note": "Its own record has further notes.", "HSE06": 0.65, "DD-r²SCAN": 0.91, "HISS": 1.01, "r²SCAN": 0.26}, {"member": "(-1/-2)", "note": "Its own record has further notes.", "HSE06": 1.29, "DD-r²SCAN": 1.53, "HISS": 1.64, "r²SCAN": 1.1}], "agreement": {"margin": 0.03, "all methods": {"on_each_pair's_order": {"agree": 3, "disagree": 0}}, "DD-r²SCAN against HSE06": {"on_each_member's_sign": {"agree": 3, "disagree": 0}, "on_each_pair's_order": {"agree": 3, "disagree": 0}, "mean_difference": 0.253, "mean_absolute_difference_as_percent_of_the_mean_size": 36.2, "mean_absolute_difference_in_changes_between_members_as_percent_of_their_mean_size": 1.8}, "HISS against HSE06": {"on_each_member's_sign": {"agree": 3, "disagree": 0}, "on_each_pair's_order": {"agree": 3, "disagree": 0}, "mean_difference": 0.34, "mean_absolute_difference_as_percent_of_the_mean_size": 48.6, "mean_absolute_difference_in_changes_between_members_as_percent_of_their_mean_size": 4.4}, "r²SCAN against HSE06": {"on_each_pair's_order": {"agree": 3, "disagree": 0}, "mean_difference": -0.287, "mean_absolute_difference_as_percent_of_the_mean_size": 41.0, "mean_absolute_difference_in_changes_between_members_as_percent_of_their_mean_size": 17.7}}}, {"quantity": "the mean of the two charges' relaxation energies, in eV", "methods_and_checks": ["DFT, in supercells of 120 to 224 sites, with the screened hybrid HSE06, r²SCAN with 1/ε∞ of exact exchange (DD-r²SCAN), the middle-range hybrid HISS and plain r²SCAN. Each has its own band edges and its own curves, along the line between the two charges' minima. A small v is a vacancy. These missed their lab check: 20 in HSE06, mostly in GaN, were too large by 0.17 eV on average (53% of their mean), as an offset and not a factor, though changes within a host were good to 28%."], "members": [{"member": "(+1/0)", "note": "Its own record has further notes. HSE06's, DD-r²SCAN's and r²SCAN's rest on an extended curve.", "HSE06": 0.63, "DD-r²SCAN": 0.69, "HISS": 0.82, "r²SCAN": 0.26}, {"member": "(0/-1)", "note": "Its own record has further notes. HSE06's, DD-r²SCAN's and r²SCAN's rest on an extended curve. In HSE06, DD-r²SCAN, HISS and r²SCAN Fe_Ga–Li_Ga(-1) changes its electronic state on the way to the conduction band, probably as its remaining hole hops to the carrier's atom.", "DD-r²SCAN": 0.72, "HISS": 0.84, "r²SCAN": 0.38}, {"member": "(-1/-2)", "note": "Its own record has further notes.", "HSE06": 0.5, "DD-r²SCAN": 0.55, "HISS": 0.68, "r²SCAN": 0.43}]}, {"quantity": "the classical barrier to capturing an electron, in eV, where the level is in the gap and the curves give one under 2.5", "methods_and_checks": ["DFT, in supercells of 120 to 224 sites, with the screened hybrid HSE06, r²SCAN with 1/ε∞ of exact exchange (DD-r²SCAN), the middle-range hybrid HISS and plain r²SCAN. Each has its own band edges and its own curves, along the line between the two charges' minima. A small v is a vacancy. These missed their lab check: half of 16 in HSE06 were 0.12 to 2.3 eV where the measured activation energy is under 0.09, so a high one doesn't show that the real capture is slow."], "members": [{"member": "(+1/0)", "note": "Its own record has further notes. HSE06's is 2.0 to over 2.5, by where the extension begins. DD-r²SCAN's and HISS's rest on an extended curve. In HSE06 the range of the electron's barrier includes an extension from a point at which two orbitals seem to mix, which tends to be too high."}, {"member": "(0/-1)", "note": "Its own record has further notes. HSE06's is 0.8 to 1.1, by whether the extension is straight or follows the carrier's eigenvalue, whose 0.8 is usually the nearer. DD-r²SCAN's and HISS's rest on an extended curve. In HSE06, DD-r²SCAN and HISS Fe_Ga–Li_Ga(-1) changes its electronic state on the way to the conduction band, probably as its remaining hole hops to the carrier's atom."}, {"member": "(-1/-2)", "note": "Its own record has further notes."}]}, {"quantity": "the classical barrier to capturing a hole, in eV, where the level is in the gap and the curves give one under 2.5", "methods_and_checks": ["DFT, in supercells of 120 to 224 sites, with the screened hybrid HSE06, r²SCAN with 1/ε∞ of exact exchange (DD-r²SCAN), the middle-range hybrid HISS and plain r²SCAN. Each has its own band edges and its own curves, along the line between the two charges' minima. A small v is a vacancy. These missed their lab check: half of 16 in HSE06 were 0.12 to 2.3 eV where the measured activation energy is under 0.09, so a high one doesn't show that the real capture is slow."], "members": [{"member": "(+1/0)", "note": "Its own record has further notes. HSE06's and DD-r²SCAN's rest on an extended curve.", "HSE06": 0.09, "DD-r²SCAN": 0.02, "HISS": 0.04}, {"member": "(0/-1)", "note": "Its own record has further notes. HSE06's, DD-r²SCAN's, HISS's and r²SCAN's rest on an extended curve.", "HSE06": 0.0, "DD-r²SCAN": 0.04, "HISS": 0.02, "r²SCAN": 0.0}, {"member": "(-1/-2)", "note": "Its own record has further notes. HSE06's, DD-r²SCAN's and HISS's rest on an extended curve."}]}]}